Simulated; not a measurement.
{"formula": "WC", "space_group": "P-6m2", "property": "relaxed structure and ground state", "method": {"name": "PBEsol", "program": "VASP 6.6.1", "in_general": "The crystal is relaxed with density functional theory in VASP, a plane-wave PAW code, using PBEsol, a GGA functional, with spin. DFT starts from a learned potential's guess (PET-MAD or PET-OMat) where that lies near the starting structure, and from the starting structure too where the guess goes far. A few collinear magnetic orders are tried wherever a moment survives, and the relaxation keeps the starting symmetry unless such an order lowers it. All this is at 0 K, for perfectly ordered crystals, without zero-point energy, spin–orbit coupling, a Hubbard U or long-range dispersion forces. VASP gives the energies, forces and stresses, and our own optimiser moves the atoms and the cell, with the stress corrected for the finite cutoff."}, "structure": {"cell": {"a": 2.899, "c": 2.828}, "sites": [["W", "1a", 0, 0, 0], ["C", "1d", "1/3", "2/3", 0.5]], "relaxed_in": "PBEsol", "starting_structure": "a measured one from the Crystallography Open Database", "before_relaxation": {"space_group": "P-6m2", "cell": {"a": 2.906, "c": 2.838}, "sites": [["W", "1a", 0, 0, 0], ["C", "1d", "1/3", "2/3", 0.5]]}}, "values": {"volume_Å3_per_atom": 10.29, "density_g_per_cm3": 15.8, "formation_energy_eV_per_atom": -0.232, "band_gap_eV": 0.0, "magnetic_order": "none"}, "measured": ["Measured at 300 K: a = 2.906 Å and c = 2.838 Å (Litasov et al., Journal of Applied Physics, 2010; COD 1501516). The relaxed volume is 0.8% smaller."], "notes_on_the_results": {"notes": ["Relaxed WC: space group P-6m2, 2 atoms in the primitive cell, 10.29 Å³ per atom, 15.80 g/cm³", "Neighbours: W has 6 C at 2.19 Å and 8 W (2 at 2.83 and 6 at 2.90 Å) [WC₆ trigonal prism]. C has 6 W at 2.19 Å.", "Formation energy: −0.232 eV per atom, from bcc W (space group Im-3m) and graphite (space group P6_3/mmc).", "Magnetism: no moments. No lower state came from starting with parallel spins.", "Band gap (PBEsol): none, so it is a metal. Its electrons could fill whole bands, but these overlap the next by at least 1.24 eV. The density of states at the Fermi level, averaged over about 0.1 eV, is 0.15 per eV per atom."]}, "run_times": {"this_calculation": ["VASP, PBEsol single point, 3 runs (2 atoms, light settings): from 8 s (7×7×7 k-mesh, spin-polarised) to 8 s (13×13×13 k-mesh) on 16 vCPUs (AMD EPYC), summing to 24 s.", "The learned potential PET-OMat, finite-difference Hessian to precondition DFT's relaxation, 2 runs (2 atoms): 9 s each on 4 vCPUs (AMD EPYC).", "VASP, PBEsol relaxation, 2 runs (2 atoms): 16 s (6,156 k-points, 2 steps) and 28 s (14×14×14 k-mesh, 3 steps) on 16 vCPUs (AMD EPYC).", "VASP, PBEsol single point with band energies (2 atoms, 14×14×14 k-mesh, bands at 384 k-points): 17 s on 16 vCPUs (AMD EPYC).", "Together these used 24 vCPU-minutes."]}}